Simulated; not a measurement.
{"formula": "PtCuAu3", "space_group": "C2/c", "property": "orbital make-up of the electronic states", "method": {"name": "r²SCAN, with Löwdin's projections of the states", "program": "our DFT code", "known_error": "In our tests on 61 crystals, our DFT code and VASP agreed within 0.05 eV on a centre and 1 point on a share nine times in ten, but another choice of orbitals often changes a share by 10 to 60% of itself, and typically moves a centre by 0.1 eV, or by 0.3 for an early metal's d and 0.7 for a metal's p."}, "notes": ["Our DFT code projects the states on free atoms' orbitals, made orthogonal by Löwdin's method, and our own script averages over energy, so counts and shares are approximate.", "A shell's centre is the mean energy of the middle 80% of its filled states, over all its element's atoms, and its marks are the means around their 10% and 90% points. Its count includes its share of the bonds, so a formally empty shell has one too.", "Energies are from the Fermi level, and states are counted down to −12 eV. A shell may have gaps between its marks, so its centre is a mean and needn't be a level. Weight in a distant band can pull a mark far out, and the centre too.", "Densities of states are of both spins, and are converged to about 5%, except beside narrow peaks and in dips. Those at the Fermi level are averaged over about 0.1 eV, so beside a steep edge they take in its tail.", "These states are calculated without spin–orbit coupling, which would split Au 5d and Pt 5d."], "caution": "Some of these results are doubtful; see the notes after them.", "structure": {"cell": {"a": 4.81, "b": 14.45, "c": 4.825, "beta": 107.62}, "sites": [["Pt", "4e", 0, 0.1521, 0.25], ["Cu", "4e", 0, 0.3448, 0.25], ["Au", "4e", 0, 0.5536, 0.25], ["Au", "4e", 0, 0.7505, 0.25], ["Au", "4e", 0, 0.9469, 0.25]], "relaxed_in": "r²SCAN", "starting_structure": "a calculated one from the Alexandria database"}, "values": {"filled_shells": {"Pt 5d": {"electrons_per_atom": 9.2, "centre_eV": -2.61, "lower_mark_eV": -5.7, "upper_mark_eV": -0.9}, "Cu 3d": {"electrons_per_atom": 9.8, "centre_eV": -2.26, "lower_mark_eV": -3.9, "upper_mark_eV": -1.3}, "Au 5d": {"electrons_per_atom": 9.7, "centre_eV": -4.45, "lower_mark_eV": -6.4, "upper_mark_eV": -1.9}}, "states_at_the_fermi_level_per_eV_per_atom": 0.32, "mean_states_per_eV_per_atom_in_ranges_from_the_fermi_level": {"−1.5 to 0 eV": 0.92, "−0.3 to 0 eV": 0.32, "0 to 0.3 eV": 0.3, "0 to 1.5 eV": 0.29}, "shares_at_the_fermi_level_percent": {"Pt 5d": 25, "Au 5d": 21, "Cu 3d": 7, "the rest": 47}, "states_at_the_fermi_level_per_eV_per_atom_of_its_element": {"Pt 5d": 0.4, "Cu 3d": 0.1, "Au 5d": 0.11}}, "ground_state": {"method": "r²SCAN", "program": "our DFT code", "energy_above_hull_meV_per_atom": 64, "magnetic_order": "none"}, "notes_on_the_results": {"notes": ["Within 1.5 eV of the Fermi level the density of states, per eV and atom and averaged over about 0.1 eV, is highest (1.82) at −1.15 eV. Within 1.5 eV of the Fermi level it is lowest (0.28) at the upper end of that range.", "The rest of the states lies in shells that aren't named, such as most elements' outer s, or in no orbital, as between the atoms. At the Fermi level it is so large that the named shells are a poor description. Most metals' empty p shells aren't projected on, so their neighbours' counts and shares take in part of that weight."]}, "run_times": {"this_property": ["Our DFT code, r²SCAN single point with density of states (10 atoms, 8×8×8 k-mesh, 3,150-point k-mesh for the density of states): 2.5 min on 16 vCPUs (Intel Xeon)."]}}